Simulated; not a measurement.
{"formula": "GaGe2Bi", "space_group": "I-42d", "property": "Bader charges", "method": {"name": "r²SCAN+rVV10, with Bader's analysis of the density", "program": "our DFT code", "known_error": "In our tests on over 100 crystals, our DFT code's and VASP's mean charges of an element differed by 0.01 e in the median, and by about 0.3 e at most, in perchlorates, where our DFT code's match a calculation with all the electrons."}, "notes": ["A Bader charge is not an oxidation state: in a salt it's usually smaller, and in an alloy it also counts how the atoms share the space.", "Our own script averages the atoms' charges, and gives any maximum of the density on a bond between two like atoms of a non-metal or metalloid to those atoms.", "Electrons between the atoms, as in an electride, count as an atom's unless the density has a maximum there.", "The values leave out spin–orbit coupling."], "structure": {"cell": {"a": 5.995, "c": 12.063}, "sites": [["Ga", "4a", 0, 0, 0], ["Ge", "8d", 0.2083, 0.25, 0.125], ["Bi", "4b", 0, 0, 0.5]], "relaxed_in": "r²SCAN+rVV10", "starting_structure": "a calculated one from the Alexandria database"}, "values": {"mean_charges_e": {"Ga": 0.34, "Ge": -0.2, "Bi": 0.06}, "mean_basin_volumes_Å3": {"Ga": 20.2, "Ge": 26.6, "Bi": 34.9}}, "ground_state": {"method": "r²SCAN+rVV10", "program": "our DFT code", "energy_above_hull_meV_per_atom": 108, "magnetic_order": "none"}, "run_times": {"this_property": ["Our DFT code, r²SCAN+rVV10 single point with Bader charges (8 atoms, 392 k-points): 43 s on 4 vCPUs (AMD EPYC)."]}}